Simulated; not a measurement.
{"material": "amorphous Si₆₈Mg₂₂B₁₀ oxynitride with 25% N", "nominal_atomic_percent": {"B": 3.94, "Mg": 8.67, "N": 15.15, "O": 45.45, "Si": 26.8}, "how_its_cells_were_made": "The learned potential PET-MAD-S 1.6 cooled 6 melts of about 102 atoms (starting temperature 4000 to 4300 K) at 110 to 120 K/ps, with its pressure corrected to DFT's, to 45% of their starting temperature, and then to 300 K in a few ps. VASP, in r²SCAN+rVV10 without spin, then relaxed each glass's atoms and volume at 0 K. Springs kept the hot anions from pairing. So fast a quench leaves more disorder than a real glass has, and the composition may really crystallise or unmix.", "caution": "Some of these results are doubtful; see the notes after them.", "cell": "Number 2 of 6. One cell's values scatter about the glass's.", "atoms_in_the_cell": {"B": 4, "Mg": 9, "N": 16, "O": 47, "Si": 28}, "structure": {"method": "A learned potential's quench, last relaxed in r²SCAN+rVV10 by our DFT code.", "cubic_cell_side_angstrom": 10.986, "positions_angstrom": {"B": [[4.34, 3.61, 2.36], [10.59, 7.49, 2.58], [10.29, 5.99, 10.28], [8.74, 3.97, 5.5]], "Mg": [[4.28, 7.44, 4.88], [9.75, 5.41, 7.72], [6.26, 6.81, 6.79], [6.96, 8.92, 9.1], [6.15, 4.02, 4.66], [0.85, 7.05, 4.69], [2.44, 1.79, 3.11], [1.63, 2.64, 8.45], [2.34, 1.01, 5.86]], "N": [[1.36, 0.75, 9.37], [6.71, 5.62, 8.43], [5.45, 10.84, 2.87], [7.0, 8.71, 6.97], [7.54, 9.26, 1.69], [7.44, 1.21, 2.27], [5.13, 9.58, 9.42], [7.05, 7.5, 10.58], [0.29, 6.36, 2.79], [8.05, 4.81, 4.61], [3.56, 2.16, 7.15], [7.27, 6.48, 2.33], [10.14, 8.69, 2.45], [5.93, 3.13, 7.34], [0.26, 6.83, 10.95], [1.86, 1.91, 1.22]], "O": [[9.99, 2.04, 2.98], [7.79, 4.07, 1.16], [6.16, 2.14, 4.6], [4.43, 4.47, 5.59], [2.55, 2.95, 10.1], [6.07, 6.56, 4.81], [5.54, 4.44, 2.72], [6.33, 0.11, 0.19], [8.43, 4.16, 6.99], [7.82, 3.38, 9.47], [4.85, 9.37, 5.08], [3.82, 4.82, 8.13], [5.52, 1.27, 9.08], [8.47, 7.55, 4.79], [0.9, 8.94, 5.01], [10.29, 0.3, 5.01], [7.45, 10.07, 4.99], [9.82, 6.79, 9.16], [9.75, 4.78, 10.46], [3.74, 4.04, 1.18], [1.96, 4.28, 5.87], [3.19, 0.31, 4.26], [2.65, 9.38, 8.55], [3.2, 3.73, 3.48], [3.42, 8.92, 2.98], [1.26, 4.64, 0.87], [4.7, 2.24, 2.41], [10.87, 5.97, 6.15], [3.09, 8.91, 0.18], [9.36, 2.3, 0.41], [0.98, 10.71, 6.93], [3.71, 0.52, 10.8], [0.21, 9.14, 8.96], [3.86, 7.14, 9.39], [5.15, 7.87, 1.49], [9.42, 8.94, 10.77], [1.12, 2.02, 4.64], [9.64, 2.95, 5.37], [4.36, 7.11, 6.82], [2.65, 6.81, 1.54], [5.63, 0.26, 6.69], [9.68, 9.26, 6.43], [1.93, 6.43, 7.59], [5.83, 5.23, 0.17], [0.47, 4.21, 8.0], [2.78, 6.29, 4.47], [9.59, 0.02, 1.31]], "Si": [[6.15, 9.91, 6.0], [7.18, 4.0, 8.09], [3.56, 8.13, 1.52], [4.32, 3.71, 7.07], [5.97, 1.51, 3.17], [8.66, 3.62, 10.86], [3.5, 6.42, 7.97], [10.55, 8.11, 9.98], [9.22, 9.45, 1.35], [1.3, 10.3, 8.55], [1.1, 5.2, 6.9], [2.29, 1.29, 10.69], [6.7, 10.73, 1.72], [6.41, 6.14, 9.97], [10.51, 1.84, 4.5], [2.33, 3.45, 0.68], [4.19, 10.17, 3.73], [7.55, 6.35, 4.1], [5.11, 0.11, 10.13], [8.27, 8.86, 5.75], [1.16, 6.17, 1.35], [9.07, 1.46, 1.8], [6.77, 7.8, 1.28], [3.71, 8.79, 9.63], [10.98, 9.99, 5.74], [3.03, 4.74, 4.72], [6.6, 5.05, 1.63], [5.17, 1.56, 7.55]]}}, "density": {"method": "The volume that VASP's r²SCAN+rVV10 gave after the learned potential's quench.", "known_error": "It was 4% from the measured density (root mean square) in 45 oxide glasses and dense films.", "g_per_cm3": 2.54}, "thermal_conductivity": {"method": "Calculated by the harmonic theory of Allen and Feldman, in r²SCAN+rVV10 without spin, by our plane-wave PAW DFT code. That relaxed the cell's atoms again at its volume, to 0.003 eV/Å, and found its force constants by perturbation theory, at 500 eV and Γ. They were interpolated to 4×4×4 wavevectors, with the long-ranged forces of the Born charges. A mode's diffusivity sums its couplings to the others by the heat flux, and we gave that sum's delta function a Gaussian's standard deviation of 1.5 meV, which is four spacings of the lower half of the modes. The modes have Bose–Einstein statistics, and the structure is frozen at every temperature. Anharmonicity, the long free paths of sound waves, any electrons' heat and a film's interfaces are left out.", "known_error": "It usually reads low, and it failed its check on films. For about 55 bulk oxide glasses at room temperature, it gave a median 0.8 of the measured value, and 0.65 to 1.1 for eight in ten. About a quarter of those were measured as diffusivities, which we multiplied by our own heat capacities. For 19 oxide and nitride films the median was 0.8 too, but that range was 0.5 to 1.6, and it predicted the changes between one laboratory's films no better than assuming none. In–Zn and In–Ga–Zn oxides read 0.45 to 0.75, and no oxide of Hf or Zr could be checked. Other temperatures are nearly unchecked, and the cold values can be much lower still, as Si₃N₄'s was at 100 K.", "at_300_k_w_per_m_k": 1.04, "along_x_y_and_z_at_300_k_w_per_m_k": [0.818, 1.27, 1.04], "by_temperature_w_per_m_k": {"100 K": 0.486, "150 K": 0.7, "200 K": 0.852, "250 K": 0.962, "300 K": 1.04, "400 K": 1.15, "500 K": 1.22, "600 K": 1.26}}, "dielectric_response": {"method": "Perturbation theory in r²SCAN+rVV10 by our DFT code, on a shifted 2×2×2 mesh, with the ions' part from the harmonic modes at Γ. One soft mode can dominate that part in a cell.", "known_error": "These weren't themselves checked against measurements. In 356 oxide cells both constants were a median 2% above those of a method in VASP, whose static constant erred by about 25% against measured oxides. That one was 1.6 to 1.8 times too high for five of nine films with much La or Zr, and only 0.4 to 0.6 of the four highest measured constants, those of Nb₂O₅, SrTa₂O₆, LaLuO₃ and a bismuth borate.", "electronic_dielectric_constant": 2.68, "static_dielectric_constant": 5.87, "mean_born_charges_e": {"B": 2.09, "Mg": 2.0, "N": -2.0, "O": -1.75, "Si": 3.14}}, "notes_on_the_results": {"caution": ["In this cell, as last relaxed in r²SCAN+rVV10 by our DFT code, boron has only two neighbours within 2 Å at 1 of 4 sites. The learned potential's fast quench often leaves such atoms, which a real glass needn't have. In r²SCAN+rVV10, cells with them typically have a harmonic mode at 1,800 to 2,100 cm⁻¹, which cells without them lack."]}, "run_times": ["r²SCAN+rVV10 relaxation, perturbation theory with a field and Allen–Feldman sums in our DFT code (104 atoms): 422 s on 16 vCPUs (AMD EPYC)."]}